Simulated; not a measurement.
{"formula": "Ru2TaGa", "space_group": "Fm-3m", "property": "optical response and colour of a metal", "method": {"name": "r²SCAN", "program": "dft", "known_error": "In our tests on 21 metals, its reflectance near 633 nm missed the measured one by 4 percentage points in the median, but by 19 to 28 in copper, TiN and AuAl₂, and in an earlier test by 38 in VN."}, "notes": ["The spectrum is that of independent particles, without local fields or spin–orbit coupling. The free electrons' damping isn't calculated, but taken as 0.1 eV. The transitions between bands are smeared by 0.1 eV, and their lifetimes, which would smooth peaks and dips, are left out.", "A reflectance is a flat surface's at normal incidence, and the colour is that of its mirror reflection in daylight. They and ε are means over polarisations. The film is free-standing and has that mean ε, and the sunlight is AM1.5G. The sphere is far smaller than the wavelength, and a value for a range is a mean over photon energy."], "caution": "Some of these results are doubtful; see the notes after them.", "structure": {"cell": {"a": 6.15}, "sites": [["Ru", "8c", 0.25, 0.25, 0.25], ["Ta", "4a", 0, 0, 0], ["Ga", "4b", 0.5, 0.5, 0.5]], "relaxed_in": "r²SCAN", "starting_structure": "a calculated one from the Open Quantum Materials Database"}, "values": {"unscreened_plasma_energy_of_free_electrons_eV": null, "lowest_plasmon_eV": null, "interband_onset_eV": null, "reflectance_percent": {"450 nm": 50, "550 nm": 52, "633 nm": 51, "650 nm": 51}, "permittivity_at_633_nm": {"ε1": 27, "ε2": 19}, "interband_ε2": {"0.5 eV": 7.0, "0.75 eV": 6.8, "1 eV": 6.9, "1.25 eV": 11, "1.5 eV": 17, "2 eV": 19, "3 eV": 27, "5 eV": 13}, "colour_CIELAB": {"L*": 77, "a*": -1, "b*": 0, "C*": 1}, "sunlight_absorbed_by_an_opaque_piece_percent": 49, "daylight_through_a_10_nm_film_percent": 16, "absorption_of_a_small_sphere_in_water_um2_per_um3": {"400 to 700 nm": 4.5, "700 to 1350 nm": 1.4}, "mean_interband_ε2_from_800_to_2500_nm": 9.5}, "ground_state": {"method": "r²SCAN", "program": "dft", "energy_above_hull_meV_per_atom": 0, "magnetic_order": "none"}, "notes_on_the_results": {"notes": ["In this method it is a semimetal, whose few free carriers depend on how the Fermi level is smeared. Their plasma energy comes out about 0.6 eV, which is too rough to count as a value, and the plasmon gets none either.", "Up to 8 eV, the mean ε₂ of the transitions between bands has a local peak of 43 at 3.4 eV. It is already over 1 at 0.3 eV, the lowest energy that is looked at, so no onset is given.", "Between 0.5 and 5 eV, a small sphere of it in water absorbs with its most prominent peak at 2.68 eV, where its cross-section for each volume is 6.4 μm² per μm³ and ε is 19 + 22i. By 5 eV that cross-section has risen further, to 40. The sphere's plasmon needs ε₁ near −3.5 and a small ε₂.", "The remaining notes are on the crystal's structure and ground state.", "The ground state's bands, in r²SCAN, touch or overlap only slightly, and that functional can close a real gap."]}, "run_times": {"this_property": ["r²SCAN single point with independent-particle optics (4 atoms, 1,024 k-points, 34 empty bands): 3.6 min on 4 vCPUs (AMD EPYC)."]}}